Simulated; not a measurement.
{"formula": "RhIr", "space_group": "R-3m", "property": "orbital make-up of the electronic states", "method": {"name": "r²SCAN, with Löwdin's projections of the states", "program": "our DFT code", "known_error": "In our tests on 61 crystals, our DFT code and VASP agreed within 0.05 eV on a centre and 1 point on a share nine times in ten, but another choice of orbitals often changes a share by 10 to 60% of itself, and typically moves a centre by 0.1 eV, or by 0.3 for an early metal's d and 0.7 for a metal's p."}, "notes": ["Our DFT code projects the states on free atoms' orbitals, made orthogonal by Löwdin's method, and our own script averages over energy, so counts and shares are approximate.", "A shell's centre is the mean energy of the middle 80% of its filled states, over all its element's atoms, and its marks are the means around their 10% and 90% points. Its count includes its share of the bonds, so a formally empty shell has one too.", "Energies are from the Fermi level, and states are counted down to −12 eV. A shell may have gaps between its marks, so its centre is a mean and needn't be a level. Weight in a distant band can pull a mark far out, and the centre too.", "Densities of states are of both spins, and are converged to about 5%, except beside narrow peaks and in dips. Those at the Fermi level are averaged over about 0.1 eV, so beside a steep edge they take in its tail.", "The rest of the states lies in shells that aren't named, such as most elements' outer s, or in no orbital, as between the atoms. Most metals' empty p shells aren't projected on, so their neighbours' counts and shares take in part of that weight.", "These states are calculated without spin–orbit coupling, which would split Ir 5d."], "structure": {"cell": {"a": 2.702, "c": 13.234}, "sites": [["Rh", "3a", 0, 0, 0], ["Ir", "3b", 0, 0, 0.5]], "relaxed_in": "r²SCAN", "starting_structure": "a calculated one from the Materials Project"}, "values": {"filled_shells": {"Rh 4d": {"electrons_per_atom": 8.1, "centre_eV": -3.32, "lower_mark_eV": -6.1, "upper_mark_eV": -0.8}, "Ir 5d": {"electrons_per_atom": 7.8, "centre_eV": -3.79, "lower_mark_eV": -6.5, "upper_mark_eV": -0.9}}, "states_at_the_fermi_level_per_eV_per_atom": 1.06, "mean_states_per_eV_per_atom_in_ranges_from_the_fermi_level": {"−1.5 to 0 eV": 1.06, "−0.3 to 0 eV": 1.01, "0 to 0.3 eV": 1.2, "0 to 1.5 eV": 1.07}, "shares_at_the_fermi_level_percent": {"Rh 4d": 51, "Ir 5d": 45, "the rest": 4}, "states_at_the_fermi_level_per_eV_per_atom_of_its_element": {"Rh 4d": 1.09, "Ir 5d": 0.95}}, "ground_state": {"method": "r²SCAN", "program": "our DFT code", "energy_above_hull_meV_per_atom": 2, "magnetic_order": "none"}, "notes_on_the_results": {"notes": ["Within 1.5 eV of the Fermi level the density of states, per eV and atom and averaged over about 0.1 eV, is highest (1.54) at +0.55 eV. Within 1.5 eV of the Fermi level it is lowest (0.26) at the upper end of that range."]}, "run_times": {"this_property": ["Our DFT code, r²SCAN single point with density of states (2 atoms, 15×15×15 k-mesh, 28×28×28 k-mesh for the density of states): 23 s on 4 vCPUs (AMD EPYC)."]}}